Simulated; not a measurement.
{"material": "amorphous SiO₂/largely crystalline HfO₂ with an oxide layer of 50% Nb and 50% Zr, at 10.9×10¹⁴ cations/cm²", "family": "thinner and thicker dipole layers between amorphous silica and largely crystalline hafnia", "design": {"dopant": "Zr", "codopant": "Nb", "share": 50, "cations": 12}, "added_cations_1e14_per_cm2": {"Nb": 5.44, "Zr": 5.44}, "method": "Learned potentials made this structure. NEP89 quenched the two films, and PET-MAD relaxed them, and then, with every mass set to 25 u, melted the middle of the stack at 5000 K, held it at 3200 K for 4.5 ps, cooled it to 1400 K in 9 ps and then to 100 K, and relaxed it. r²SCAN at 500 eV (PAW, Γ point, dipole correction) then relaxed it for up to 12 steps, towards 0.12 eV/Å. Atoms tagged 0 stayed where the potentials put them, and those tagged 2 moved as one body. The undoped stacks' and crystalline oxides' values were calculated beforehand in the DFT code, with the same PAW files. A threshold shift is the vacuum step of a blank, which is the same stack with a layer of HfO₂, less this stack's. The blank's layer has as many cations as this one. What HSE06 adds to the blank is taken from a blank with eight. No cell was tested for whether bonds still join the silica to the hafnia.", "check_against_measurements": "At this dose the method failed its check. With La, Al and Y, mean shifts from the blank were 0.37 V off, where predicting no shift gives 0.29, though the three came out in the measured order. From the stack with no layer, which wasn't the check's zero, they were 0.20 V off. The measured values were interpolated or scaled from other doses, and the other elements and quantities are unchecked at this one. No measured shift was compared for Nb. No measured shift was compared for Zr.", "limits": "There is no silicon channel, gate metal or fixed charge, and the layer was put at the interface by hand. The potentials have no explicit long-range electrostatics. PET-MAD's energies favour large dipoles more than r²SCAN's do, so it probably exaggerates differences between layers. The slab's free faces can set its gap. The melt's height is fixed by an assumed volume for each oxide, which the added thickness mostly repeats.", "note": "This is one small glass. Its step scatters from glass to glass by 0.6 to 1.2 V, depending on the layer, so only the mean of many is a prediction. A state's shares are as the DFT code divides it among the atoms, and another division would give other shares.", "zero_of_the_shifts": "The blank only adds HfO₂ to HfO₂, which should shift nothing, yet its vacuum step lies 0.41 ± 0.05 V from that of the stack with no layer, for an unknown cause. So the zero of these shifts is unsure by about that much, and those from the blank were mostly more negative than the measured ones. This layer's mean shift is negative from the blank and positive from the stack with no layer, so the calculation doesn't show which way it moves a threshold.", "threshold_shift_of_all_cells_V": {"mean": -0.252, "standard_error": 0.07, "cells": 127, "mean_from_the_stack_with_no_layer": 0.148}, "r2SCAN": {"vacuum_step_hafnia_less_silica_eV": -1.442, "slab_gap_eV": 3.414, "highest_filled_state_shares": {"O": 0.95, "Si": 0.0, "Hf": 0.01, "Nb": 0.0, "Zr": 0.04}, "lowest_empty_state_shares": {"O": 0.3, "Si": 0.0, "Hf": 0.06, "Nb": 0.63, "Zr": 0.02}, "threshold_shift_V": -0.334, "largest_force_left_eV_per_angstrom": 0.115, "dopants": {"Nb": {"effective_coordination_number": 4.67, "oxygen_bond_angstrom": 1.927, "share_of_its_oxygens_on_Si": 0.22, "share_of_its_oxygens_on_Hf": 0.44}, "Zr": {"effective_coordination_number": 4.76, "oxygen_bond_angstrom": 2.041, "share_of_its_oxygens_on_Si": 0.33, "share_of_its_oxygens_on_Hf": 0.21}}, "Si_O_Si_bridges": 42, "oxygens_on_one_Si": 12, "O_O_bonds": 0}, "structure_from_the_learned_potentials": {"cell_angstrom": [10.5, 10.5, 31.0], "elements": "O Si O Si O O O O O O Si O Si O O O O Si O Si O O O Si O O Si O O O O Si Si Si O O Si O Si O O O O O O O Si Si Si O Si O Si Si O Si O O O O Si O Si Si O O O O O O Si O O Hf O O O O O O O Hf O O Hf O O Hf Hf Hf Hf O O O O O Hf O O O O O Hf O Hf Hf Hf O Hf O Hf Hf O O O Hf O Hf Hf O O O O Hf O O O O O O Hf O O Hf O O Hf O O Hf Hf O O O O Nb Zr O O O O O Zr Nb Zr Nb O O O Nb O O O O Zr O O O Zr O O O O O O O O Zr O Nb O Nb O", "tags": "100011000101101101011011100110011111000111001110001001111000010000000100112112122211122211122211212112212121122112112112212212222112221121122211111111111111111111111111111111111111111", "positions_angstrom": [[1.058, 3.762, 9.667], [8.499, 0.38, 6.488], [6.005, 5.307, 8.08], [9.253, 5.872, 7.022], [6.224, 1.818, 12.274], [6.88, 3.864, 10.088], [2.183, 1.842, 8.268], [8.112, 10.235, 7.931], [0.698, 2.908, 6.348], [6.64, 9.102, 9.674], [9.8, 2.844, 7.195], [0.36, 6.269, 10.258], [0.991, 2.174, 9.346], [5.594, 0.103, 7.461], [3.087, 2.601, 11.68], [7.443, 4.368, 12.667], [1.512, 9.627, 7.937], [7.698, 8.997, 10.949], [10.091, 1.973, 8.532], [9.388, 6.83, 9.887], [4.368, 4.028, 9.853], [7.318, 10.379, 5.476], [6.711, 1.173, 9.678], [3.663, 4.081, 11.318], [8.032, 10.454, 11.521], [7.854, 5.862, 6.19], [1.434, 7.113, 6.173], [8.643, 1.388, 16.775], [2.637, 8.317, 9.897], [1.994, 0.681, 5.908], [9.397, 4.352, 7.561], [7.924, 1.515, 15.328], [2.328, 1.195, 11.774], [0.965, 4.883, 10.823], [8.962, 1.902, 14.105], [4.582, 8.299, 11.524], [5.011, 2.874, 6.273], [5.503, 6.865, 5.972], [4.252, 7.87, 5.98], [7.071, 8.152, 12.176], [3.297, 0.028, 11.208], [1.078, 1.308, 10.714], [9.069, 6.907, 8.286], [4.816, 9.271, 5.264], [9.083, 8.297, 10.464], [2.476, 5.188, 11.299], [7.149, 5.036, 11.185], [2.5, 8.381, 8.329], [2.096, 2.129, 6.664], [8.59, 2.023, 6.465], [3.147, 8.92, 11.285], [5.71, 4.23, 5.692], [5.738, 3.947, 8.956], [5.663, 7.364, 12.232], [8.465, 5.771, 10.674], [7.353, 1.389, 11.186], [0.132, 4.205, 12.066], [1.685, 7.072, 7.793], [0.053, 6.23, 6.055], [9.991, 10.393, 6.182], [1.025, 9.971, 6.407], [5.925, 6.071, 11.267], [6.66, 10.376, 8.643], [6.28, 5.552, 6.479], [3.852, 8.416, 7.447], [5.303, 1.534, 5.391], [3.381, 3.003, 6.238], [5.571, 2.79, 7.817], [1.128, 8.597, 5.578], [6.876, 2.778, 15.287], [5.718, 0.02, 5.838], [2.946, 6.941, 5.488], [4.823, 9.463, 17.921], [8.248, 9.386, 20.357], [6.479, 9.253, 23.916], [6.26, 5.48, 20.264], [4.776, 7.994, 21.937], [6.476, 4.006, 23.917], [3.006, 10.283, 20.149], [8.229, 3.68, 25.728], [8.228, 8.932, 25.729], [4.726, 5.12, 24.211], [9.366, 4.766, 14.454], [9.987, 10.473, 20.11], [10.066, 1.464, 21.584], [9.977, 9.254, 23.912], [1.235, 1.238, 25.676], [8.227, 10.369, 24.202], [1.293, 3.982, 20.554], [3.005, 1.38, 21.603], [4.6, 4.035, 20.417], [9.98, 1.28, 23.721], [4.729, 1.238, 25.675], [2.975, 4.007, 23.918], [1.343, 7.828, 21.277], [1.233, 0.087, 21.973], [4.729, 10.368, 24.203], [8.403, 2.721, 21.431], [1.226, 3.678, 25.736], [4.063, 7.477, 19.636], [0.926, 3.2, 14.901], [6.478, 6.53, 23.726], [2.977, 7.784, 25.307], [6.524, 0.093, 20.085], [2.977, 2.531, 25.303], [5.659, 6.634, 18.454], [9.978, 2.534, 25.304], [8.248, 0.21, 22.034], [1.175, 9.37, 20.065], [1.223, 8.931, 25.73], [1.228, 5.119, 24.21], [9.955, 6.597, 21.515], [2.785, 8.052, 15.226], [2.98, 1.284, 23.715], [1.974, 5.637, 15.071], [3.113, 6.711, 21.528], [4.723, 3.678, 25.731], [6.541, 6.858, 21.714], [4.839, 9.312, 20.328], [9.981, 4.003, 23.917], [8.22, 1.241, 25.673], [8.175, 5.448, 22.019], [1.234, 6.491, 25.679], [1.226, 10.37, 24.202], [4.241, 7.034, 16.908], [2.982, 6.534, 23.723], [2.976, 9.258, 23.921], [9.977, 6.53, 23.726], [8.229, 6.49, 25.681], [4.707, 2.607, 21.912], [6.504, 1.556, 21.577], [6.476, 1.281, 23.717], [4.729, 8.928, 25.729], [6.478, 7.782, 25.308], [1.218, 5.437, 22.095], [6.565, 8.057, 19.931], [9.978, 7.786, 25.305], [4.64, 5.355, 22.084], [8.316, 7.958, 21.824], [6.476, 2.533, 25.301], [8.23, 5.12, 24.208], [4.728, 6.487, 25.685], [9.75, 7.83, 19.673], [2.975, 2.748, 20.093], [2.866, 10.347, 15.831], [8.737, 7.387, 17.855], [5.137, 3.137, 16.833], [5.127, 4.651, 18.264], [1.952, 0.811, 13.334], [2.113, 8.588, 12.494], [5.898, 1.452, 17.581], [5.076, 4.626, 15.336], [3.943, 6.194, 15.032], [0.362, 4.88, 15.601], [6.751, 10.232, 17.258], [3.257, 8.829, 17.008], [1.254, 2.66, 22.051], [1.837, 8.794, 18.164], [4.254, 2.125, 14.842], [7.968, 4.216, 20.083], [0.158, 2.412, 19.796], [9.878, 6.694, 16.625], [1.035, 1.261, 17.066], [8.63, 2.413, 11.442], [10.12, 2.302, 17.84], [6.356, 2.991, 20.13], [4.533, 4.414, 12.627], [3.202, 2.985, 17.057], [5.534, 3.052, 13.698], [2.872, 5.247, 20.156], [0.26, 4.138, 17.319], [4.778, 0.131, 22.004], [9.956, 4.985, 20.274], [8.391, 3.386, 18.587], [7.106, 0.096, 15.328], [8.367, 9.426, 18.243], [7.94, 5.941, 18.672], [2.319, 1.942, 15.675], [5.128, 7.041, 13.702], [1.845, 9.452, 14.196], [6.923, 7.701, 17.148], [9.165, 3.442, 12.986], [0.213, 9.292, 14.651]]}, "structure_after_r2SCAN": {"cell_angstrom": [10.5, 10.5, 31.0], "elements": "O Si O Si O O O O O O Si O Si O O O O Si O Si O O O Si O O Si O O O O Si Si Si O O Si O Si O O O O O O O Si Si Si O Si O Si Si O Si O O O O Si O Si Si O O O O O O Si O O Hf O O O O O O O Hf O O Hf O O Hf Hf Hf Hf O O O O O Hf O O O O O Hf O Hf Hf Hf O Hf O Hf Hf O O O Hf O Hf Hf O O O O Hf O O O O O O Hf O O Hf O O Hf O O Hf Hf O O O O Nb Zr O O O O O Zr Nb Zr Nb O O O Nb O O O O Zr O O O Zr O O O O O O O O Zr O Nb O Nb O", "tags": "100011000101101101011011100110011111000111001110001001111000010000000100112112122211122211122211212112212121122112112112212212222112221121122211111111111111111111111111111111111111111", "positions_angstrom": [[1.091, 3.78, 9.612], [8.499, 0.38, 6.488], [6.005, 5.307, 8.08], [9.253, 5.872, 7.022], [6.354, 1.824, 12.144], [6.924, 3.892, 10.042], [2.183, 1.842, 8.268], [8.112, 10.235, 7.931], [0.698, 2.908, 6.348], [6.689, 9.112, 9.68], [9.8, 2.844, 7.195], [0.439, 6.297, 10.199], [0.997, 2.183, 9.34], [5.594, 0.103, 7.461], [3.17, 2.593, 11.735], [7.521, 4.363, 12.604], [1.512, 9.627, 7.937], [7.827, 9.042, 10.887], [10.091, 1.973, 8.532], [9.462, 6.851, 9.86], [4.404, 4.013, 9.892], [7.318, 10.379, 5.476], [6.748, 1.2, 9.616], [3.693, 4.089, 11.348], [8.191, 10.508, 11.402], [7.854, 5.862, 6.19], [1.434, 7.113, 6.173], [8.886, 1.217, 16.496], [2.734, 8.273, 9.874], [1.994, 0.681, 5.908], [9.397, 4.352, 7.561], [8.157, 1.358, 15.054], [2.404, 1.176, 11.753], [1.019, 4.905, 10.759], [9.202, 1.761, 13.85], [4.697, 8.347, 11.522], [5.011, 2.874, 6.273], [5.503, 6.865, 5.972], [4.252, 7.87, 5.98], [7.225, 8.205, 12.125], [3.351, 0.028, 11.113], [1.132, 1.355, 10.731], [9.069, 6.907, 8.286], [4.816, 9.271, 5.264], [9.203, 8.334, 10.41], [2.517, 5.193, 11.269], [7.235, 5.052, 11.132], [2.5, 8.381, 8.329], [2.096, 2.129, 6.664], [8.59, 2.023, 6.465], [3.25, 8.918, 11.236], [5.71, 4.23, 5.692], [5.738, 3.947, 8.956], [5.823, 7.42, 12.17], [8.557, 5.789, 10.659], [7.487, 1.427, 11.062], [0.197, 4.246, 12.009], [1.685, 7.072, 7.793], [0.053, 6.23, 6.055], [9.991, 10.393, 6.182], [1.025, 9.971, 6.407], [6.028, 6.109, 11.216], [6.66, 10.376, 8.643], [6.28, 5.552, 6.479], [3.852, 8.416, 7.447], [5.303, 1.534, 5.391], [3.381, 3.003, 6.238], [5.571, 2.79, 7.817], [1.128, 8.597, 5.578], [7.115, 2.623, 15.037], [5.718, 0.02, 5.838], [2.946, 6.941, 5.488], [5.189, 9.272, 17.655], [8.624, 9.237, 20.038], [6.866, 9.134, 23.574], [6.633, 5.333, 19.95], [5.152, 7.868, 21.6], [6.864, 3.887, 23.576], [3.383, 10.149, 19.832], [8.617, 3.561, 25.387], [8.616, 8.812, 25.387], [5.114, 5.001, 23.869], [9.5, 4.577, 14.434], [10.353, 10.329, 19.785], [10.432, 1.333, 21.25], [10.365, 9.135, 23.571], [1.623, 1.119, 25.334], [8.615, 10.25, 23.861], [1.661, 3.842, 20.188], [3.383, 1.254, 21.264], [4.966, 3.897, 20.11], [10.368, 1.16, 23.38], [5.117, 1.119, 25.334], [3.362, 3.888, 23.576], [1.72, 7.691, 20.963], [1.607, -0.041, 21.642], [5.117, 10.249, 23.862], [8.774, 2.588, 21.101], [1.613, 3.559, 25.394], [4.439, 7.322, 19.316], [1.128, 3.032, 14.753], [6.866, 6.411, 23.384], [3.365, 7.665, 24.966], [6.91, -0.046, 19.743], [3.365, 2.412, 24.961], [6.015, 6.488, 18.135], [10.366, 2.414, 24.962], [8.626, 0.078, 21.701], [1.546, 9.245, 19.778], [1.611, 8.812, 25.388], [1.615, 4.999, 23.869], [10.341, 6.452, 21.178], [2.964, 7.847, 15.066], [3.368, 1.165, 23.374], [2.199, 5.438, 14.837], [3.491, 6.575, 21.186], [5.111, 3.559, 25.39], [6.917, 6.73, 21.38], [5.216, 9.186, 19.993], [10.368, 3.884, 23.575], [8.608, 1.122, 25.331], [8.55, 5.313, 21.677], [1.622, 6.371, 25.338], [1.614, 10.251, 23.861], [4.568, 6.851, 16.628], [3.37, 6.415, 23.382], [3.364, 9.139, 23.579], [10.365, 6.411, 23.384], [8.617, 6.371, 25.34], [5.08, 2.468, 21.59], [6.883, 1.413, 21.242], [6.864, 1.161, 23.375], [5.117, 8.808, 25.387], [6.866, 7.663, 24.966], [1.598, 5.296, 21.745], [6.939, 7.913, 19.6], [10.366, 7.667, 24.963], [5.019, 5.23, 21.751], [8.69, 7.822, 21.509], [6.863, 2.414, 24.959], [8.617, 5.001, 23.867], [5.116, 6.368, 25.344], [10.106, 7.676, 19.366], [3.353, 2.602, 19.761], [3.194, 10.161, 15.636], [9.085, 7.26, 17.552], [5.387, 2.959, 16.625], [5.458, 4.494, 18.005], [2.085, 0.71, 13.298], [2.196, 8.536, 12.403], [6.175, 1.271, 17.316], [5.37, 4.507, 15.191], [4.163, 5.997, 14.762], [0.609, 4.734, 15.457], [7.085, 10.076, 16.975], [3.593, 8.622, 16.782], [1.624, 2.533, 21.695], [2.166, 8.602, 17.92], [4.489, 2.003, 14.648], [8.323, 4.091, 19.758], [0.5, 2.259, 19.468], [10.256, 6.531, 16.362], [1.284, 1.022, 16.808], [8.735, 2.477, 11.271], [10.399, 2.128, 17.545], [6.727, 2.854, 19.82], [4.54, 4.497, 12.665], [3.458, 2.801, 16.862], [5.698, 3.048, 13.554], [3.246, 5.106, 19.824], [0.642, 3.984, 17.174], [5.172, 0.002, 21.662], [10.318, 4.841, 19.951], [8.708, 3.276, 18.239], [7.354, -0.063, 15.036], [8.741, 9.275, 17.927], [8.309, 5.811, 18.383], [2.563, 1.77, 15.462], [5.382, 7.061, 13.654], [1.988, 9.303, 14.142], [7.284, 7.546, 16.834], [9.26, 3.413, 12.892], [0.377, 9.148, 14.663]]}, "run_times": ["melt and quench of 2 cells with the learned potential PET-MAD, 64 runs (183 atoms): 2,606 to 5,944 s each on 4 vCPUs (AMD EPYC, Intel Xeon).", "r²SCAN relaxation, 127 runs (183 atoms): 111 to 763 s each on 16 vCPUs (AMD EPYC, Intel Xeon).", "HSE06 single point, 4 runs (183 atoms): 611 to 882 s each on 16 vCPUs (AMD EPYC, Intel Xeon)."]}